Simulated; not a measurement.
{"formula": "InSn2Bi", "space_group": "R3m", "property": "electric field gradients and quadrupole couplings", "method": {"name": "r²SCAN+rVV10", "program": "dft", "known_error": "In our tests on 74 crystals, 83 quadrupole couplings of various elements lay typically 10% from the measured ones, and within 25% four times in five, though small ones can be far off."}, "notes": ["The gradients are for atoms at rest. Vzz is the tensor's principal value of largest size. A coupling is the size of eQVzz/h, for the isotope's tabulated quadrupole moment Q (Stone, IAEA, INDC(NDS)-0833, 2021, and for Bi arXiv:2503.19488). A site's number counts its element's sites in the structure's order. The gradients are calculated with harder PAW data than usual, which can change the gradients at elements other than Bi by about a tenth.", "Spin–orbit coupling is left out, which can move the gradients at and beside In, Sn and Bi. In our tests it moved some heavy elements' by next to nothing, and Bi's in Bi₂Se₃ by over half."], "caution": "Some of these results are doubtful; see the notes after them.", "structure": {"cell": {"a": 4.471, "c": 21.042}, "sites": [["In", "3a", 0, 0, 0], ["Sn", "3a", 0, 0, 0.2505], ["Sn", "3a", 0, 0, 0.4082], ["Bi", "3a", 0, 0, 0.8299]], "relaxed_in": "r²SCAN+rVV10", "starting_structure": "a calculated one from the Alexandria database"}, "values": {"sites": {"In": {"Vzz_1e21_V_per_m2": 3.21, "asymmetry": 0.0, "isotope": "115In", "quadrupole_coupling_size_MHz": 59.9, "highest_NQR_line_MHz": 9.98}, "Sn1": {"Vzz_1e21_V_per_m2": 3.04, "asymmetry": 0.0}, "Sn2": {"Vzz_1e21_V_per_m2": 9.66, "asymmetry": 0.0}, "Bi": {"Vzz_1e21_V_per_m2": 29.1, "asymmetry": 0.0, "Vzz_axis": "along c", "isotope": "209Bi", "quadrupole_coupling_size_MHz": 297, "highest_NQR_line_MHz": 49.5}}}, "ground_state": {"method": "r²SCAN+rVV10", "program": "dft", "energy_above_hull_meV_per_atom": 127, "magnetic_order": "none"}, "notes_on_the_results": {"notes": ["By Löwdin's projections, Bi's p orbital along the axis of Vzz holds 0.93 electrons, and the two across it 1.06 each on average. These counts move charge from anions to cations, so they compare only between sites with like neighbours, and to about 0.03 electron. In our tests an imbalance of under 0.2 electron followed the gradient poorly.", "At In, Sn1 and Sn2, a coarser mesh of k-points may change the gradient by up to a quarter, or by 0.04 × 10²¹ V/m² where it is small."]}, "run_times": {"this_property": ["r²SCAN+rVV10 single point with electric field gradients, 2 runs (4 atoms, 800 eV cutoff): 58 s (4,000 k-points) and 1.7 min (8,788 k-points) on 16 vCPUs (Intel Xeon).", "r²SCAN+rVV10 single point (4 atoms, 2,048 k-points): 60 s on 4 vCPUs (Intel Xeon).", "Together these used 47 vCPU-minutes."]}}